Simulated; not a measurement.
{"formula": "LaB3O6", "space_group": "P2_1/c", "property": "orbital make-up of the electronic states", "method": {"name": "r²SCAN, with Löwdin's projections of the states", "program": "our DFT code", "known_error": "In our tests on 61 crystals, our DFT code and VASP agreed within 0.05 eV on a centre and 1 point on a share nine times in ten, but another choice of orbitals often changes a share by 10 to 60% of itself, and typically moves a centre by 0.1 eV, or by 0.3 for an early metal's d and 0.7 for a metal's p."}, "notes": ["Our DFT code projects the states on free atoms' orbitals, made orthogonal by Löwdin's method, and our own script averages over energy, so counts and shares are approximate.", "A shell's centre is the mean energy of the middle 80% of its filled states, over all its element's atoms, and its marks are the means around their 10% and 90% points. Its count includes its share of the bonds, so a formally empty shell has one too.", "What a shell has below the lowest energy that is counted, as in the 2s bands of N, O and F, is left out, so its count can be short.", "Energies are from the valence-band top, and states are counted down to −12 eV. A shell may have gaps between its marks, so its centre is a mean and needn't be a level. Weight in a distant band can pull a mark far out, and the centre too.", "The shares of the highest filled and the lowest empty state are means over any states that are degenerate with them. Those within 0.3 eV can differ, since a flatter band nearby can outweigh that state.", "The rest of the states lies in shells that aren't named, such as most elements' outer s, or in no orbital, as between the atoms. Most metals' empty p shells aren't projected on, so their neighbours' counts and shares take in part of that weight.", "The d shell of La is wide enough to take in part of the neighbours' states, so its weight in the filled states can be too high.", "The f shell of La is empty in the free atom, so its count is mixed in from other states, and its weight in the filled states depends much on the projection.", "r²SCAN puts the empty f levels of La too low, so their share of the lowest empty states can be too high.", "The remaining notes are on the crystal's structure and ground state.", "The measured crystal that matches it was made under high pressure, and may be only metastable at normal pressure.", "The gap in r²SCAN is typically 20 to 30% too narrow, by our tests."], "structure": {"cell": {"a": 4.242, "b": 11.734, "c": 7.313, "beta": 91.14}, "sites": [["La", "4e", 0.2194, 0.1241, 0.3815], ["B", "4e", 0.1956, 0.0937, 0.874], ["B", "4e", 0.3112, 0.6218, 0.4274], ["B", "4e", 0.3233, 0.666, 0.7887], ["O", "4e", 0.153, 0.6275, 0.6104], ["O", "4e", 0.2066, 0.524, 0.3191], ["O", "4e", 0.2206, 0.7159, 0.3079], ["O", "4e", 0.2501, 0.5904, 0.9367], ["O", "4e", 0.3329, 0.1679, 0.7367], ["O", "4e", 0.3494, 0.1206, 0.0463]], "relaxed_in": "r²SCAN", "starting_structure": "a measured one from the Crystallography Open Database"}, "values": {"filled_shells": {"La 5d": {"electrons_per_atom": 1.0, "centre_eV": -2.69, "lower_mark_eV": -5.6, "upper_mark_eV": -0.9}, "La 4f": {"electrons_per_atom": 0.2, "centre_eV": -1.74, "lower_mark_eV": -4.7, "upper_mark_eV": -0.4}, "B 2p": {"electrons_per_atom": 1.1, "centre_eV": -5.74, "lower_mark_eV": -8.2, "upper_mark_eV": -2.9}, "O 2p": {"electrons_per_atom": 4.9, "centre_eV": -3.17, "lower_mark_eV": -7.6, "upper_mark_eV": -0.6}}, "shares_within_0.3_eV_of_the_valence_band_top_percent": {"O 2p": 96, "La 5d": 1, "La 4f": 1, "the rest": 2}, "shares_within_0.3_eV_of_the_conduction_band_bottom_percent": {"La 4f": 96, "La 5d": 2, "O 2p": 1}, "shares_of_the_highest_filled_state_percent": {"O 2p": 97, "La 5d": 1, "La 4f": 1, "the rest": 1}, "shares_of_the_lowest_empty_state_percent": {"La 4f": 95, "La 5d": 3, "B 2p": 1, "the rest": 1}}, "ground_state": {"method": "r²SCAN", "program": "our DFT code", "energy_above_hull_meV_per_atom": 2, "magnetic_order": "none"}, "run_times": {"this_property": ["Our DFT code, r²SCAN single point with density of states (40 atoms, 72 k-points, 520-point k-mesh for the density of states): 69 s on 16 vCPUs (AMD EPYC)."]}}